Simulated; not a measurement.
{"formula": "Bi6TiV2O16", "space_group": "C2", "property": "spontaneous polarisation and its reversal", "method": {"name": "r²SCAN, by the Berry phase along a path from a relaxed non-polar structure, at 0 K", "program": "The DFT code, with our own scripts for that structure, the path, the branch and the barrier", "known_error": "In our tests on 22 ferroelectric phases, the polarisation at 0 K was typically 28% from the one measured at finite temperature and usually too high, by half or more in all five with barriers under 5 meV per atom. At worst it was 6.6 times the measured one in SrBi₂Ta₂O₉ and 3.5 times in Sn₂P₂S₆, or 1.9 and 2.3 times other published values, which we took up only after seeing those misses. No measurement tests the barrier or the field."}, "notes": ["The polarisation is the change from the reference, a non-polar structure halfway to the reversed crystal, on the one branch that the Berry phase follows over 7 points of a path from there to the crystal, which are interpolated and not relaxed. It is the charge that this route carries, and one that moves other atoms, or turns whole molecules, can give another size or the opposite sign.", "The reference was relaxed with its symmetry held, and is given with its own axes, origin and order of sites.", "The shifts of the crystal's sites run from the reference to the crystal, and are measured from the mean of the O atoms.", "The reference is the top of the path. Another route could be easier.", "The ideal field comes from the path's steepest slope of the energy against the polarisation, with the whole crystal turning over at once. Real crystals switch at far lower fields, by moving the walls between domains, if they don't break down first.", "Of four far references that were found, DFT was given only the two that a learned potential, PET-OMat, chose after relaxing each itself. No value here is the potential's.", "References were sought only in the crystal's primitive cell. An antipolar order that needs a larger cell wasn't tried, and could lie far lower, even below the crystal.", "Where a cation has a lone pair, as Pb, Bi and Sn can, r²SCAN can greatly overstate the polar distortion, as it did in PbTiO₃ and Sn₂P₂S₆.", "The values leave out spin–orbit coupling."], "caution": "Some of these results are doubtful; see the notes after them.", "values": {"spontaneous_polarisation_μC_per_cm2": 38.2, "switching_barrier_upper_bound_meV_per_atom": 21.1, "polar_well_depth_upper_bound_meV_per_atom": 21.1, "ideal_switching_field_upper_bound_MV_per_cm": 10.1, "its_components_along_the_axes_μC_per_cm2": {"b": 38.2}, "quanta_between_branches_μC_per_cm2": {"b": 24.5}, "shifts_along_the_polarisation_Å": {"Bi1": 0.22, "Bi2": 0.21, "Bi3": 0.54, "Ti": 0.03, "V": -0.04, "O1": 0.24, "O2": 0.23, "O3": -0.09, "O4": -0.09, "O5": -0.13, "O6": 0.11, "O7": -0.25, "O8": 0.13, "O9": 0.08}, "reference_band_gap_eV": 2.25, "reference_energy_above_the_crystal_meV_per_atom": 21.1, "reference_structure": {"space_group": "C2/m", "cell": {"a": 15.659, "b": 5.457, "c": 11.389, "beta": 133.42}, "sites": [["Bi", "4i", 0.0114, 0, 0.6831], ["Bi", "4i", 0.3353, 0, 0.0182], ["Bi", "4i", 0.3422, 0, 0.3485], ["Ti", "2a", 0, 0, 0], ["V", "4i", 0.3551, 0, 0.7181], ["O", "4h", 0, 0.2589, 0.5], ["O", "4i", 0.0808, 0, 0.9333], ["O", "4i", 0.2118, 0, 0.5512], ["O", "4i", 0.4471, 0, 0.6848], ["O", "8j", 0.1151, 0.2505, 0.166], ["O", "8j", 0.1756, 0.2541, 0.8296]]}}, "structure": {"cell": {"a": 15.642, "b": 5.554, "c": 11.473, "beta": 133.17}, "sites": [["Bi", "4c", 0.0059, 0, 0.3481], ["Bi", "4c", 0.164, 0.4983, 0.6794], ["Bi", "4c", 0.1757, 0.5588, 0.0157], ["Ti", "2a", 0, 0.966, 0], ["V", "4c", 0.1341, 0.4544, 0.2794], ["O", "2b", 0, 0.2461, 0.5], ["O", "2b", 0, 0.7611, 0.5], ["O", "4c", 0.0443, 0.6943, 0.1606], ["O", "4c", 0.0575, 0.1956, 0.1632], ["O", "4c", 0.1468, 0.4368, 0.4359], ["O", "4c", 0.1468, 0.7355, 0.8224], ["O", "4c", 0.1473, 0.915, 0.0664], ["O", "4c", 0.1499, 0.2307, 0.8182], ["O", "4c", 0.263, 0.4749, 0.3267]], "relaxed_in": "r²SCAN", "starting_structure": "a guess, made by putting other elements into another crystal's structure, and relaxing or resizing it with learned potentials"}, "ground_state": {"method": "r²SCAN", "program": "dft", "energy_above_hull_meV_per_atom": 0, "magnetic_order": "none"}, "notes_on_the_results": {"notes": ["Those differ slightly, which adds to the error of any difference between the runs, and can by itself fail a check.", "The path has a gap at every point that was calculated.", "Another reference, in space group Fmmm, lies 48.9 meV per atom above the crystal. Its unrelaxed path's barrier is 48.9 meV per atom. It gives the same polarisation.", "The search went on to far references, which take a large shear, or a shift of over 1.2 Å for some atom or 0.56 Å as a root mean square. Their paths' values are printed only for comparison, since a real crystal may well not switch by so long a route.", "A far one, in space group I222, lies 266 meV per atom above the crystal. Its unrelaxed path's barrier is 827 meV per atom, and it carries 87.1 μC/cm².", "A far one, in space group F222, lies 575 meV per atom above the crystal. Its unrelaxed path's barrier is 1478 meV per atom, and it carries 38.2 μC/cm².", "The remaining notes are on the crystal's structure and ground state.", "Without spin–orbit coupling, a wide gap in r²SCAN of an oxide of Bi is typically within about 10% of the measured edge of absorption."]}, "run_times": {"this_property": ["r²SCAN relaxation, 8 runs (25 atoms): from 9 s (24 k-points, 2 steps) to 45 s (24 k-points, 19 steps) on 16 vCPUs (AMD EPYC), summing to 2.9 min.", "r²SCAN single point, 2 runs (25 atoms): 15 s (144 k-points) and 19 s (135 k-points) on 16 vCPUs (AMD EPYC).", "r²SCAN single point with band energies, 8 runs (25 atoms): from 10 s (24 k-points, bands at 28 k-points) to 39 s (45 k-points, bands at 73 k-points) on 16 vCPUs (AMD EPYC), summing to 2.7 min.", "r²SCAN single point with band energies (25 atoms, 24 k-points, bands at 8 k-points): 23 s on 4 vCPUs (AMD EPYC).", "r²SCAN single point with Berry-phase polarisation, 36 runs (25 atoms, 5×5×5 k-mesh): 16 to 48 s each on 16 vCPUs (AMD EPYC), summing to 16 min.", "The learned potential PET-OMat, screening of polarisation-switching paths (25 atoms, 4 paths): 45 s on 4 vCPUs (AMD EPYC).", "r²SCAN single point with Berry-phase polarisation, 7 runs (25 atoms, 5×5×5 k-mesh): 1.9 to 3.1 min each on 16 vCPUs (AMD EPYC), summing to 16 min.", "Together these used 10 vCPU-hours."]}}